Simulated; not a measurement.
{"material": "amorphous Sc₂Ti₂O₇ on Si", "family": "amorphous insulators on silicon, germanium and other cubic channels", "design": {"channel": "Si", "host": "Ti", "guest": "Sc", "share": 0.5, "nitrogen": 0}, "what": "one periodic stack of amorphous Sc₂Ti₂O₇ and Si(001), with two interfaces", "formula": "Sc22Ti22O93Si88", "method": "A stack is periodic, with two abrupt interfaces on Si(001), and has no native oxide, interlayer, hydrogen or fixed charge. The insulator has just enough extra anions to take the electrons of the faces' cut bonds. The insulator was melted and quenched between the faces by the learned potential PET-MAD, with every mass set to 25 u, under restraints that keep the channel whole, its back bonds free of anions, the anions apart and the film unpolarised. Then r²SCAN relaxed it for up to about eight steps at one k-point, with the channel's inner planes held, and lined up the two sides by the potentials at their atoms. The insulator's edges are medians over 6 cells of the glass alone, which PET-MAD quenched and r²SCAN relaxed. They are from PBE0 with 1/ε∞ of exact exchange, in one snapshot of PET-MAD's zero-point and 300 K vibrations. The channel's edges are HSE06's at r²SCAN's lattice, with the valence edge raised as spin–orbit coupling raises r²SCAN's. The code is our DFT code, but for the channel's lattice and spin–orbit shift and the glass's ε∞, which are VASP's.", "check_against_measurements": {"summary": "This method failed its check, against internal photoemission from one group on 12 channels and photoemission from seven groups on silicon. Between channels, a change in the insulator's conduction edge over the channel's valence edge was 0.68 eV off (root mean square), where 0.5 was allowed and predicting no change gives 0.70. A change of insulator was 0.69 eV off for electrons, against 0.64, and 0.87 for holes, against 0.92. Without silica, both were about twice as far off as predicting no change. Against internal photoemission, the conduction edges of insulators other than silica lay 0.5 eV too low on silicon, on average, and 0.5 eV too high on germanium. Barriers for holes were 0.7 eV too high on average, and Al₂O₃'s and HfO₂'s on silicon 0.9 to 2.3 eV too high. Nine of the alloy channels weren't compared, SiGe among them. The channel's gap, which the barrier for electrons subtracts, is unchecked, as are the density, the permittivity and the bonds.", "properties": {}}, "caveats": ["The potential feels no long-range field, and it sets where the ions near the interface end up, and so the interface's dipole. Melting eight pairs again in r²SCAN moved their mean barriers by up to 0.7 eV, and the standard errors leave that out.", "A stack has a gap if r²SCAN gives it over 0.3 eV at its one k-point. The others are averaged in, and the mean is unsound if they are the majority.", "By our own rule, a cell is partly crystallised if its cations' strongest Bragg peak is over half a perfect crystal's. Glassy ones have 0.15 to 0.4 of it, and some lie between.", "The hybrid's gaps of these glasses can miss those of real films by about 2 eV either way. Silica's is 9.9 eV against a measured 8.9 (Afanas'ev and Stesmans, 2000)."], "against_photoemission": "This very pair wasn't compared. In the check's LaScO₃ on Si, the insulator's conduction edge over the channel's valence edge is 0.18 eV below one group's measured value, and the barrier for holes is within 0.1 eV of what follows from that group's gap of the insulator. In the check's Sc₂O₃ on Si, the insulator's conduction edge over the channel's valence edge is 0.33 eV below one group's measured value, and the barrier for holes is 0.51 eV above what follows from that group's gap of the insulator. In the check's TiO₂ on Si, the barrier for holes is 1.13 eV above one group's measured value. This design may miss by another amount.", "this_stack": {"electron_barrier_ev": 0.32, "hole_barrier_ev": 3.646, "r2scan_gap_at_one_k_point_ev": 0.22}, "mean_of_all_stacks": {"electron_barrier_ev": 0.273, "hole_barrier_ev": 3.698, "percent_with_a_gap": 50.0}, "partly_crystallised": false, "strongest_bragg_peak_of_the_cations": 0.288, "mean_atom_of_the_channel_faces": {"bonds_to_insulator_anions": 2.0, "bonds_to_insulator_cations": 0.062, "bonds_along_the_face": 0.0, "share_with_under_four_bonds": 0.0}, "largest_force_left_ev_angstrom": 0.326, "quench_ps": 13.8, "structure_from_learned_potential": {"lattice_angstrom": [[10.88, 0.0, 0.0], [0.0, 10.88, 0.0], [0.0, 0.0, 30.816]], "sites_fractional": [["Si", 0.0182, 0.0219, 0.4429], ["Si", 0.2264, 0.2274, 0.4419], ["Si", 0.0169, 0.5139, 0.4377], ["Si", 0.2245, 0.7162, 0.4458], ["Si", 0.5322, 0.0345, 0.446], ["Si", 0.7511, 0.2332, 0.4441], ["Si", 0.5228, 0.5217, 0.4396], ["Si", 0.724, 0.7337, 0.4416], ["Si", 0.1229, 0.3665, 0.3961], ["Si", 0.3809, 0.1282, 0.4004], ["Si", 0.129, 0.8755, 0.4022], ["Si", 0.3749, 0.6251, 0.3989], ["Si", 0.6345, 0.3746, 0.3996], ["Si", 0.8781, 0.1223, 0.3965], ["Si", 0.6242, 0.8829, 0.3992], ["Si", 0.8668, 0.6244, 0.3984], ["Si", 0.9973, 0.2483, 0.352], ["Si", 0.2545, 0.9997, 0.3559], ["Si", 0.9999, 0.752, 0.3555], ["Si", 0.2503, 0.4982, 0.3538], ["Si", 0.5021, 0.2536, 0.3548], ["Si", 0.7507, 0.9989, 0.3531], ["Si", 0.4993, 0.754, 0.3549], ["Si", 0.7503, 0.4987, 0.3529], ["Si", 0.125, 0.125, 0.3089], ["Si", 0.375, 0.375, 0.3089], ["Si", 0.125, 0.625, 0.3089], ["Si", 0.375, 0.875, 0.3089], ["Si", 0.625, 0.125, 0.3089], ["Si", 0.875, 0.375, 0.3089], ["Si", 0.625, 0.625, 0.3089], ["Si", 0.875, 0.875, 0.3089], ["Si", 0.0, 0.0, 0.2648], ["Si", 0.25, 0.25, 0.2648], ["Si", 0.0, 0.5, 0.2648], ["Si", 0.25, 0.75, 0.2648], ["Si", 0.5, 0.0, 0.2648], ["Si", 0.75, 0.25, 0.2648], ["Si", 0.5, 0.5, 0.2648], ["Si", 0.75, 0.75, 0.2648], ["Si", 0.125, 0.375, 0.2207], ["Si", 0.375, 0.125, 0.2207], ["Si", 0.125, 0.875, 0.2207], ["Si", 0.375, 0.625, 0.2207], ["Si", 0.625, 0.375, 0.2207], ["Si", 0.875, 0.125, 0.2207], ["Si", 0.625, 0.875, 0.2207], ["Si", 0.875, 0.625, 0.2207], ["Si", 0.0, 0.25, 0.1765], ["Si", 0.25, 0.0, 0.1765], ["Si", 0.0, 0.75, 0.1765], ["Si", 0.25, 0.5, 0.1765], ["Si", 0.5, 0.25, 0.1765], ["Si", 0.75, 0.0, 0.1765], ["Si", 0.5, 0.75, 0.1765], ["Si", 0.75, 0.5, 0.1765], ["Si", 0.125, 0.125, 0.1324], ["Si", 0.375, 0.375, 0.1324], ["Si", 0.125, 0.625, 0.1324], ["Si", 0.375, 0.875, 0.1324], ["Si", 0.625, 0.125, 0.1324], ["Si", 0.875, 0.375, 0.1324], ["Si", 0.625, 0.625, 0.1324], ["Si", 0.875, 0.875, 0.1324], ["Si", 0.0025, 0.0001, 0.086], ["Si", 0.25, 0.248, 0.0873], ["Si", 0.004, 0.5006, 0.0862], ["Si", 0.2454, 0.7541, 0.0857], ["Si", 0.5052, 0.9983, 0.0872], ["Si", 0.748, 0.2474, 0.0884], ["Si", 0.4989, 0.5048, 0.0884], ["Si", 0.7534, 0.7447, 0.087], ["Si", 0.128, 0.3722, 0.0412], ["Si", 0.3838, 0.1294, 0.0439], ["Si", 0.1321, 0.887, 0.037], ["Si", 0.3715, 0.6253, 0.0429], ["Si", 0.6277, 0.3804, 0.0463], ["Si", 0.8672, 0.1192, 0.043], ["Si", 0.6272, 0.8665, 0.0426], ["Si", 0.8835, 0.6277, 0.04], ["Si", 0.9742, 0.2645, 0.0017], ["Si", 0.2926, 0.9964, 0.9927], ["Si", 0.9901, 0.7737, 0.9937], ["Si", 0.2763, 0.4773, 0.997], ["Si", 0.4887, 0.2768, 0.0012], ["Si", 0.7688, 0.9673, 0.9969], ["Si", 0.4775, 0.767, 0.9984], ["Si", 0.7728, 0.4755, 0.0005], ["O", 0.3836, 0.8783, 0.9849], ["O", 0.4671, 0.1618, 0.8762], ["O", 0.8841, 0.1237, 0.6141], ["O", 0.2797, 0.3057, 0.8761], ["O", 0.0704, 0.5892, 0.6729], ["O", 0.4542, 0.8136, 0.6793], ["O", 0.026, 0.6069, 0.7625], ["Sc", 0.5202, 0.0169, 0.5524], ["O", 0.5867, 0.1142, 0.7123], ["Ti", 0.5532, 0.2389, 0.7511], ["O", 0.4037, 0.1525, 0.7788], ["Ti", 0.9806, 0.1679, 0.901], ["Sc", 0.0305, 0.2142, 0.6123], ["O", 0.5919, 0.6078, 0.6558], ["O", 0.2441, 0.6832, 0.7324], ["O", 0.9541, 0.9777, 0.4873], ["Sc", 0.9329, 0.6937, 0.7079], ["O", 0.0227, 0.4963, 0.4929], ["O", 0.521, 0.702, 0.9535], ["Ti", 0.9686, 0.9592, 0.7943], ["O", 0.2209, 0.6894, 0.4992], ["Sc", 0.7714, 0.9912, 0.6075], ["Ti", 0.3181, 0.4825, 0.6181], ["O", 0.6066, 0.9623, 0.8687], ["O", 0.6639, 0.2947, 0.876], ["O", 0.1813, 0.2194, 0.8008], ["Ti", 0.7469, 0.0328, 0.7262], ["O", 0.6951, 0.3798, 0.6419], ["Sc", 0.7976, 0.2741, 0.8343], ["Ti", 0.624, 0.5048, 0.5253], ["O", 0.6353, 0.363, 0.5578], ["O", 0.7085, 0.0035, 0.5418], ["O", 0.7301, 0.7276, 0.9009], ["O", 0.2651, 0.2907, 0.4867], ["O", 0.0886, 0.5945, 0.5842], ["O", 0.0515, 0.8237, 0.6952], ["Sc", 0.1633, 0.5076, 0.7263], ["Ti", 0.874, 0.5078, 0.7758], ["Sc", 0.1262, 0.3803, 0.8447], ["Ti", 0.714, 0.5353, 0.6162], ["Sc", 0.4078, 0.7588, 0.7485], ["O", 0.6514, 0.9443, 0.7688], ["O", 0.7266, 0.9596, 0.6758], ["O", 0.8444, 0.1893, 0.7168], ["O", 0.6153, 0.6111, 0.5737], ["Sc", 0.216, 0.7211, 0.6673], ["O", 0.2048, 0.8928, 0.6415], ["Sc", 0.1688, 0.6793, 0.8042], ["Ti", 0.8977, 0.3954, 0.5248], ["O", 0.2261, 0.4606, 0.7899], ["Sc", 0.0255, 0.2191, 0.7596], ["O", 0.8753, 0.3713, 0.9877], ["O", 0.5048, 0.5941, 0.7443], ["O", 0.7774, 0.7813, 0.4874], ["O", 0.2112, 0.3449, 0.6205], ["O", 0.5807, 0.8744, 0.6095], ["Ti", 0.8029, 0.333, 0.6877], ["Ti", 0.5032, 0.7352, 0.6296], ["Sc", 0.5288, 0.9985, 0.6617], ["O", 0.1177, 0.5726, 0.861], ["O", 0.3834, 0.3763, 0.9846], ["O", 0.8529, 0.4857, 0.5803], ["O", 0.3762, 0.105, 0.6498], ["O", 0.2841, 0.0685, 0.9463], ["O", 0.349, 0.6616, 0.616], ["Ti", 0.1566, 0.563, 0.5324], ["O", 0.0181, 0.1932, 0.9584], ["Sc", 0.4135, 0.8124, 0.851], ["O", 0.4315, 0.2067, 0.562], ["O", 0.8369, 0.2797, 0.4853], ["O", 0.8804, 0.8728, 0.9802], ["Ti", 0.8336, 0.9072, 0.5221], ["O", 0.7069, 0.5165, 0.9558], ["Sc", 0.2503, 0.2753, 0.5489], ["O", 0.9661, 0.3143, 0.8745], ["O", 0.2781, 0.939, 0.7252], ["Ti", 0.5498, 0.2703, 0.5966], ["Ti", 0.736, 0.8087, 0.7905], ["Sc", 0.4756, 0.3469, 0.8688], ["O", 0.4805, 0.9839, 0.4911], ["O", 0.6119, 0.6386, 0.4543], ["O", 0.8643, 0.4595, 0.7198], ["O", 0.1376, 0.1222, 0.6639], ["O", 0.3025, 0.5085, 0.6773], ["O", 0.3676, 0.9467, 0.5765], ["Ti", 0.2879, 0.1252, 0.8896], ["Ti", 0.3068, 0.3129, 0.7754], ["O", 0.1179, 0.1013, 0.879], ["Ti", 0.9758, 0.5181, 0.6246], ["O", 0.9681, 0.3742, 0.7946], ["O", 0.1708, 0.1257, 0.5758], ["O", 0.2298, 0.536, 0.9513], ["O", 0.2823, 0.4713, 0.5536], ["Sc", 0.5086, 0.4749, 0.6963], ["O", 0.5366, 0.5336, 0.8741], ["O", 0.2792, 0.7523, 0.8935], ["O", 0.3256, 0.9952, 0.8526], ["O", 0.0497, 0.7235, 0.9486], ["O", 0.6056, 0.7337, 0.8162], ["O", 0.8707, 0.9127, 0.7483], ["O", 0.125, 0.1218, 0.4545], ["O", 0.4654, 0.3758, 0.8036], ["O", 0.6435, 0.3605, 0.7225], ["O", 0.5564, 0.2216, 0.9598], ["Sc", 0.5657, 0.5501, 0.8052], ["O", 0.4058, 0.3202, 0.7212], ["O", 0.6545, 0.1841, 0.7944], ["O", 0.0819, 0.0441, 0.7499], ["O", 0.8286, 0.1008, 0.8884], ["O", 0.9509, 0.3634, 0.6496], ["O", 0.0283, 0.3298, 0.555], ["O", 0.8, 0.6758, 0.759], ["O", 0.1151, 0.8661, 0.8053], ["Sc", 0.2771, 0.254, 0.6738], ["O", 0.1186, 0.6199, 0.4307], ["Ti", 0.1399, 0.9704, 0.6964], ["Sc", 0.5243, 0.0469, 0.818], ["Sc", 0.2565, 0.0099, 0.7877], ["Ti", 0.2659, 0.0238, 0.6105], ["O", 0.4937, 0.4701, 0.4883], ["O", 0.7403, 0.4625, 0.8081], ["Sc", 0.6311, 0.1383, 0.91], ["Ti", 0.1685, 0.6496, 0.9129], ["O", 0.7043, 0.9984, 0.951], ["O", 0.771, 0.504, 0.5022], ["O", 0.1695, 0.3166, 0.7246], ["O", 0.4529, 0.3852, 0.6298], ["O", 0.6079, 0.1177, 0.6125], ["O", 0.4222, 0.9031, 0.7914], ["O", 0.8507, 0.8698, 0.8312], ["O", 0.8784, 0.8681, 0.5746], ["Sc", 0.7638, 0.9052, 0.8921], ["O", 0.8455, 0.6136, 0.6476], ["Ti", 0.6255, 0.6155, 0.9181], ["O", 0.3509, 0.6874, 0.8105], ["O", 0.9212, 0.1193, 0.8047], ["O", 0.6413, 0.1364, 0.4577]]}, "structure_after_r2scan": {"lattice_angstrom": [[10.88, 0.0, 0.0], [0.0, 10.88, 0.0], [0.0, 0.0, 30.816]], "sites_fractional": [["Si", 0.0182, 0.0223, 0.4416], ["Si", 0.2266, 0.2246, 0.4417], ["Si", 0.0194, 0.5134, 0.4417], ["Si", 0.2213, 0.7205, 0.445], ["Si", 0.5274, 0.0284, 0.4449], ["Si", 0.742, 0.2293, 0.4408], ["Si", 0.5198, 0.5166, 0.4401], ["Si", 0.7224, 0.7309, 0.4418], ["Si", 0.122, 0.3663, 0.3982], ["Si", 0.3785, 0.1253, 0.4001], ["Si", 0.1275, 0.8769, 0.401], ["Si", 0.3734, 0.6245, 0.4002], ["Si", 0.63, 0.3741, 0.3984], ["Si", 0.8762, 0.1212, 0.3959], ["Si", 0.6222, 0.8787, 0.3993], ["Si", 0.8674, 0.6208, 0.4005], ["Si", 0.9975, 0.2489, 0.3523], ["Si", 0.2532, 0.9994, 0.3548], ["Si", 0.9984, 0.7497, 0.3557], ["Si", 0.2485, 0.4973, 0.3545], ["Si", 0.4997, 0.2509, 0.3541], ["Si", 0.7492, 0.9967, 0.3529], ["Si", 0.4983, 0.7512, 0.3546], ["Si", 0.7505, 0.4985, 0.353], ["Si", 0.125, 0.125, 0.3089], ["Si", 0.375, 0.375, 0.3089], ["Si", 0.125, 0.625, 0.3089], ["Si", 0.375, 0.875, 0.3089], ["Si", 0.625, 0.125, 0.3089], ["Si", 0.875, 0.375, 0.3089], ["Si", 0.625, 0.625, 0.3089], ["Si", 0.875, 0.875, 0.3089], ["Si", 0.0, 0.0, 0.2648], ["Si", 0.25, 0.25, 0.2648], ["Si", 0.0, 0.5, 0.2648], ["Si", 0.25, 0.75, 0.2648], ["Si", 0.5, 0.0, 0.2648], ["Si", 0.75, 0.25, 0.2648], ["Si", 0.5, 0.5, 0.2648], ["Si", 0.75, 0.75, 0.2648], ["Si", 0.125, 0.375, 0.2207], ["Si", 0.375, 0.125, 0.2207], ["Si", 0.125, 0.875, 0.2207], ["Si", 0.375, 0.625, 0.2207], ["Si", 0.625, 0.375, 0.2207], ["Si", 0.875, 0.125, 0.2207], ["Si", 0.625, 0.875, 0.2207], ["Si", 0.875, 0.625, 0.2207], ["Si", 0.0, 0.25, 0.1765], ["Si", 0.25, 0.0, 0.1765], ["Si", 0.0, 0.75, 0.1765], ["Si", 0.25, 0.5, 0.1765], ["Si", 0.5, 0.25, 0.1765], ["Si", 0.75, 0.0, 0.1765], ["Si", 0.5, 0.75, 0.1765], ["Si", 0.75, 0.5, 0.1765], ["Si", 0.125, 0.125, 0.1324], ["Si", 0.375, 0.375, 0.1324], ["Si", 0.125, 0.625, 0.1324], ["Si", 0.375, 0.875, 0.1324], ["Si", 0.625, 0.125, 0.1324], ["Si", 0.875, 0.375, 0.1324], ["Si", 0.625, 0.625, 0.1324], ["Si", 0.875, 0.875, 0.1324], ["Si", 0.0008, 0.0013, 0.0861], ["Si", 0.2488, 0.249, 0.0874], ["Si", 0.0025, 0.5018, 0.0865], ["Si", 0.2448, 0.7551, 0.0859], ["Si", 0.5032, 0.9993, 0.0875], ["Si", 0.7471, 0.2482, 0.0887], ["Si", 0.4987, 0.505, 0.0886], ["Si", 0.7514, 0.7459, 0.0873], ["Si", 0.1254, 0.3738, 0.0414], ["Si", 0.3818, 0.1298, 0.0438], ["Si", 0.1295, 0.8877, 0.0371], ["Si", 0.3714, 0.6267, 0.0433], ["Si", 0.6261, 0.3803, 0.0463], ["Si", 0.865, 0.1203, 0.0429], ["Si", 0.624, 0.8673, 0.0428], ["Si", 0.8797, 0.628, 0.0404], ["Si", 0.9709, 0.2674, 0.0025], ["Si", 0.2889, 0.996, 0.9939], ["Si", 0.9838, 0.7756, 0.9956], ["Si", 0.2752, 0.4792, 0.9986], ["Si", 0.4859, 0.2782, 0.0019], ["Si", 0.7645, 0.9687, 0.9978], ["Si", 0.4745, 0.7685, 0.9984], ["Si", 0.7698, 0.4766, 0.0009], ["O", 0.3789, 0.8779, 0.9838], ["O", 0.4631, 0.1651, 0.8762], ["O", 0.9106, 0.1059, 0.6184], ["O", 0.2785, 0.3089, 0.8757], ["O", 0.06, 0.5927, 0.678], ["O", 0.4698, 0.8482, 0.6803], ["O", 0.0317, 0.6263, 0.7667], ["Sc", 0.5356, 0.0288, 0.5498], ["O", 0.584, 0.1273, 0.7128], ["Ti", 0.55, 0.2532, 0.7516], ["O", 0.4005, 0.1634, 0.7801], ["Ti", 0.9773, 0.1696, 0.902], ["Sc", 0.0374, 0.2202, 0.6106], ["O", 0.5844, 0.6252, 0.6557], ["O", 0.2564, 0.6939, 0.7105], ["O", 0.9571, 0.9728, 0.4862], ["Sc", 0.9279, 0.7062, 0.7105], ["O", 0.0326, 0.5014, 0.4967], ["O", 0.5159, 0.7059, 0.9522], ["Ti", 0.9563, 0.973, 0.7944], ["O", 0.215, 0.7028, 0.4994], ["Sc", 0.7857, 0.9865, 0.6082], ["Ti", 0.3205, 0.4958, 0.6127], ["O", 0.6058, 0.9706, 0.8682], ["O", 0.661, 0.2954, 0.8758], ["O", 0.1754, 0.2224, 0.7991], ["Ti", 0.7412, 0.0466, 0.7272], ["O", 0.6928, 0.3966, 0.6396], ["Sc", 0.7946, 0.2839, 0.8341], ["Ti", 0.6361, 0.525, 0.5202], ["O", 0.6822, 0.3675, 0.5506], ["O", 0.7214, 0.012, 0.5428], ["O", 0.7284, 0.728, 0.9001], ["O", 0.2749, 0.2818, 0.4866], ["O", 0.1021, 0.6079, 0.5929], ["O", 0.0388, 0.8361, 0.6894], ["Sc", 0.1743, 0.5366, 0.7288], ["Ti", 0.88, 0.5187, 0.7782], ["Sc", 0.1212, 0.3783, 0.8458], ["Ti", 0.7139, 0.5573, 0.6175], ["Sc", 0.3914, 0.7826, 0.7414], ["O", 0.6463, 0.9537, 0.7694], ["O", 0.7286, 0.9782, 0.6764], ["O", 0.8391, 0.206, 0.7163], ["O", 0.6213, 0.6145, 0.5706], ["Sc", 0.1833, 0.7296, 0.6523], ["O", 0.2067, 0.9111, 0.6406], ["Sc", 0.1457, 0.7032, 0.8194], ["Ti", 0.8586, 0.3811, 0.5286], ["O", 0.2276, 0.4649, 0.7938], ["Sc", 0.0233, 0.2331, 0.7574], ["O", 0.8721, 0.373, 0.9867], ["O", 0.4946, 0.6082, 0.7454], ["O", 0.7693, 0.7841, 0.488], ["O", 0.2132, 0.3552, 0.615], ["O", 0.6111, 0.8718, 0.6109], ["Ti", 0.7985, 0.3489, 0.6885], ["Ti", 0.5033, 0.7608, 0.632], ["Sc", 0.5341, 0.0236, 0.6571], ["O", 0.0928, 0.5645, 0.8665], ["O", 0.3809, 0.3783, 0.9851], ["O", 0.8547, 0.5142, 0.5837], ["O", 0.3843, 0.1427, 0.6528], ["O", 0.2792, 0.0691, 0.9469], ["O", 0.3478, 0.6733, 0.617], ["Ti", 0.1484, 0.5809, 0.5336], ["O", 0.0175, 0.1982, 0.9586], ["Sc", 0.399, 0.8171, 0.8447], ["O", 0.4687, 0.2139, 0.5544], ["O", 0.8229, 0.278, 0.4827], ["O", 0.876, 0.8748, 0.9801], ["Ti", 0.8374, 0.9063, 0.5211], ["O", 0.7022, 0.519, 0.9561], ["Sc", 0.2922, 0.2844, 0.5479], ["O", 0.9581, 0.3144, 0.8745], ["O", 0.266, 0.9448, 0.7273], ["Ti", 0.5802, 0.2875, 0.591], ["Ti", 0.7255, 0.8178, 0.7918], ["Sc", 0.474, 0.3511, 0.8688], ["O", 0.4805, 0.9804, 0.4919], ["O", 0.6122, 0.6323, 0.4582], ["O", 0.8644, 0.4705, 0.7227], ["O", 0.1486, 0.1348, 0.6638], ["O", 0.312, 0.4863, 0.6732], ["O", 0.4125, 0.9723, 0.5953], ["Ti", 0.2861, 0.128, 0.8906], ["Ti", 0.3027, 0.3223, 0.7756], ["O", 0.1166, 0.1108, 0.8784], ["Ti", 0.9721, 0.5275, 0.6274], ["O", 0.9714, 0.3842, 0.7954], ["O", 0.1991, 0.1401, 0.5756], ["O", 0.231, 0.54, 0.9521], ["O", 0.2738, 0.483, 0.5484], ["Sc", 0.5019, 0.4948, 0.6976], ["O", 0.5353, 0.5381, 0.8727], ["O", 0.2439, 0.7475, 0.8813], ["O", 0.32, 0.998, 0.8527], ["O", 0.0413, 0.7232, 0.9496], ["O", 0.5911, 0.7416, 0.8167], ["O", 0.8631, 0.9184, 0.7486], ["O", 0.1226, 0.1226, 0.455], ["O", 0.4699, 0.3839, 0.8036], ["O", 0.6392, 0.3769, 0.722], ["O", 0.5513, 0.2263, 0.9592], ["Sc", 0.5711, 0.5541, 0.8043], ["O", 0.4046, 0.3338, 0.7235], ["O", 0.6529, 0.1928, 0.7937], ["O", 0.0696, 0.0551, 0.7474], ["O", 0.8294, 0.0966, 0.8905], ["O", 0.9459, 0.3703, 0.65], ["O", 0.9837, 0.3182, 0.5579], ["O", 0.7959, 0.6835, 0.7623], ["O", 0.102, 0.8884, 0.8082], ["Sc", 0.2733, 0.2855, 0.674], ["O", 0.1166, 0.6221, 0.4312], ["Ti", 0.1326, 0.9794, 0.6954], ["Sc", 0.5222, 0.0556, 0.8177], ["Sc", 0.2479, 0.0242, 0.7882], ["Ti", 0.2781, 0.0497, 0.6167], ["O", 0.5004, 0.4631, 0.4898], ["O", 0.7438, 0.4679, 0.8089], ["Sc", 0.627, 0.1398, 0.9109], ["Ti", 0.1543, 0.6445, 0.9149], ["O", 0.6964, 0.9983, 0.9519], ["O", 0.7881, 0.52, 0.5004], ["O", 0.166, 0.3368, 0.726], ["O", 0.4617, 0.4055, 0.61], ["O", 0.6275, 0.1369, 0.6116], ["O", 0.4181, 0.9166, 0.7898], ["O", 0.8416, 0.8785, 0.8316], ["O", 0.8848, 0.8623, 0.5731], ["Sc", 0.7582, 0.9079, 0.8938], ["O", 0.842, 0.6282, 0.6523], ["Ti", 0.6226, 0.6182, 0.9181], ["O", 0.3141, 0.7138, 0.8004], ["O", 0.9116, 0.1337, 0.8029], ["O", 0.6353, 0.1319, 0.4567]]}, "definitions": "The barrier for holes is the channel's valence edge less the insulator's, and that for electrons is the insulator's conduction edge less the channel's. By our own rule, the glass's valence edge passes over one filled level for every 20 anions, which in oxides usually puts it 0.2 to 0.7 eV under the highest, and with nitrogen can put it further. Its conduction edge passes over up to as many empty levels that are spread over fewer than ten atoms.", "run_times": ["r²SCAN and HSE06 on the channel's crystal in our DFT code (8 atoms): 26 s on 16 vCPUs (Intel Xeon).", "melt, quench and vibrations of the glass with PET-MAD, 6 runs (110 atoms): 2,311 to 3,301 s each on 4 vCPUs (AMD EPYC).", "r²SCAN relaxation of the glass in our DFT code, 6 runs (110 atoms): 186 to 826 s each on 16 vCPUs (AMD EPYC, Intel Xeon).", "levels of the glass in our DFT code, once with HSE06 and twice with dielectric-dependent PBE0, 6 runs (110 atoms): 238 to 871 s each on 16 vCPUs (AMD EPYC, Intel Xeon).", "melt and quench of the insulator on the channel with PET-MAD, 10 runs (225 atoms): 1,174 to 2,610 s each on 16 vCPUs (AMD EPYC).", "r²SCAN relaxation of the stack in our DFT code, 10 runs (225 atoms): 157 to 649 s each on 16 vCPUs (AMD EPYC, Intel Xeon)."]}